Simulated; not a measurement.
{"material": "amorphous Sn₅₅Al₃₈Ge₇ oxide", "family": "amorphous oxide semiconductors", "design": {"base": "Sn", "second": "Al", "second_percent": 38, "third": "Ge", "third_percent": 7, "fourth": null, "fourth_percent": 0}, "nominal_atomic_percent": {"Al": 13.52, "Ge": 2.49, "O": 64.41, "Sn": 19.57}, "method": "The learned potential PET-MAD-S 1.6 cooled 6 melts of about 102 atoms (starting temperature 3100 to 3700 K) at 69 to 81 K/ps, with its pressure corrected to DFT's, to 45% of their starting temperature, and then to 300 K in a few ps. r²SCAN+rVV10 then relaxed each glass's atoms and volume at 0 K. Springs kept the hot anions from pairing. So fast a quench leaves more disorder than a real glass has, and the composition may really crystallise or unmix. VASP then calculated the cells in r²SCAN+rVV10 at one k-point, without spin. A cell counts as relaxed if no force is over 0.15 eV/Å. A learned potential proposes how the ions follow a strain or a field, and directions in which it slides are pinned. That can leave one cell's modulus a fifth too high. The moduli are Voigt's averages, an upper bound. Neighbours are counted within 1.32 times the cation's usual distance to its three nearest anions, and their means are over the cations. The mean bond length averages each kind of bond's median. The formation energy is from the elements' crystals and molecules, whose runs had their own cutoff and k-meshes, with no correction. The electrons' responses are plain r²SCAN's. The spectrum is of independent electrons on a finer mesh, with the empty bands raised by HSE06's shift. Tauc's line is fitted where α is 30,000 to 200,000 per cm, and no gap is given where it ends well below the cells' lowest transitions. The index is at 633 nm, from ε∞ in a finite field, with that spectrum's dispersion.", "check_against_measurements": {"summary": "Against measurements on dense films and bulk glasses of oxides and oxynitrides, this method's mean error, and its root-mean-square error in a change, were: density 1% low and 5% (45 cases); Young's modulus 18% low and 21% (29 cases); index 1% high and 3% (34 cases); dielectric constant κ 3% low and 37% (76 cases); Tauc gap 13% low and 23% (31 cases, and 1 with no value). Over amorphous materials of all sorts, they were 1% high and 2% for 50 bond lengths, and 1% high and 13% for 53 coordination numbers. No formation energy or thermal conductivity was compared.", "properties": {"density": {"bar": "met", "least_change_taken_as_resolved": "12%"}, "Young's modulus": {"bar": "missed, with an error in a change of 21% (23% among films), against a bar of 11% and 64% for predicting no change", "least_change_taken_as_resolved": "26%"}, "refractive index": {"bar": "missed, with an error in a change of 4.1% among films, against a bar of 3.5% and 19% for predicting no change", "least_change_taken_as_resolved": "7%"}, "dielectric constant κ": {"bar": "missed, with an error in a change of 37% (45% among films), against a bar of 15% and 90% for predicting no change", "least_change_taken_as_resolved": "57%"}, "mean bond length": {"bar": "missed, with an error in a change of 2.7% among films, against a bar of 2% and 22% for predicting no change", "least_change_taken_as_resolved": "4%"}, "mean coordination number": {"bar": "missed, with an error in a change of 13% (15% among films), against a bar of 10% and 69% for predicting no change", "least_change_taken_as_resolved": "17%"}}}, "density_g_per_cm3": {"mean": 5.472, "standard_error": 0.026, "cells": 6}, "youngs_modulus_gpa": {"mean": 143.576, "standard_error": 3.191, "cells": 6}, "refractive_index": {"mean": 1.932, "standard_error": 0.006, "cells": 4}, "static_dielectric_constant": {"mean": 13.046, "standard_error": 0.967, "cells": 4}, "tauc_gap_ev": {"mean": 2.885, "standard_error": 0.092, "cells": 4}, "mean_coordination": {"mean": 5.42, "standard_error": 0.032, "cells": 6}, "mean_bond_length_angstrom": {"mean": 1.974, "standard_error": 0.002, "cells": 6}, "formation_energy_ev_per_atom": {"mean": -2.237, "standard_error": 0.005, "cells": 6}, "reuss_lower_bound_on_youngs_modulus_gpa": 134.127, "neighbours": {"Al": {"O": {"number": 4.881, "median_distance_angstrom": 1.839}}, "Ge": {"O": {"number": 4.4, "median_distance_angstrom": 1.788}}, "O": {"Al": {"number": 1.035, "median_distance_angstrom": 1.839}, "Ge": {"number": 0.167, "median_distance_angstrom": 1.788}, "Sn": {"number": 1.795, "median_distance_angstrom": 2.068}}, "Sn": {"O": {"number": 5.925, "median_distance_angstrom": 2.068}}}, "spectrum": {"note": "Near and below the gap it includes the defect states that so fast a quench leaves.", "photon_energy_ev": [1.9, 2.4, 2.9, 3.4, 3.9, 4.4, 4.9, 5.4, 5.9], "epsilon_2": [0.0, 0.0, 0.018, 0.075, 0.315, 0.588, 0.859, 1.08, 1.327]}, "notes_on_the_results": {"remarks": ["HSE06's highest filled and lowest empty levels at Γ, which may be a defect's, lie 2.97, 3.08, 2.59, 2.52 eV apart in the cells. It puts the six levels on each side of the gap 1.15 eV further apart, on average, than r²SCAN does.", "Tauc's line is fitted to the cells' mean r²SCAN spectrum of independent electrons, raised by that much, where α is 30,000 to 200,000 cm⁻¹. α first reaches 10,000 cm⁻¹ at 3.50 eV and 100,000 cm⁻¹ at 4.90 eV.", "The cells' own indices are 1.917, 1.939, 1.927, 1.946, and those cells' mean density is 5.497 g/cm³."]}, "run_times": ["melt and quench on the learned potential PET-MAD-S 1.6 (with VASP's single points, to correct its pressure), 6 runs (101 to 104 atoms): 2,499 to 4,448 s each on 16 vCPUs (AMD EPYC, Intel Xeon).", "r²SCAN+rVV10 relaxation in VASP, 6 runs (101 to 104 atoms): 526 to 1,012 s each on 16 vCPUs (AMD EPYC, Intel Xeon).", "r²SCAN response to a field in VASP, 4 runs (101 to 104 atoms): 1,875 to 2,525 s each on 16 vCPUs (AMD EPYC).", "r²SCAN+rVV10 force constants in VASP, 4 runs (101 to 104 atoms): 1,171 to 1,343 s each on 16 vCPUs (AMD EPYC, Intel Xeon).", "r²SCAN+rVV10 elastic constants in VASP, 6 runs (101 to 104 atoms): 1,706 to 3,815 s each on 16 vCPUs (AMD EPYC, Intel Xeon).", "HSE06 levels in VASP, 4 runs (101 to 104 atoms): 235 to 419 s each on 16 vCPUs (AMD EPYC).", "r²SCAN optical spectrum in VASP, 4 runs (101 to 104 atoms): 1,195 to 1,978 s each on 16 vCPUs (AMD EPYC, Intel Xeon)."]}